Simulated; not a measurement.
{"formula": "U3Ni2P4", "space_group": "C2/m", "property": "orbital make-up of the electronic states", "method": {"name": "r²SCAN, with Löwdin's projections of the states", "program": "our DFT code", "known_error": "In our tests on 61 crystals, our DFT code and VASP agreed within 0.05 eV on a centre and 1 point on a share nine times in ten, but another choice of orbitals often changes a share by 10 to 60% of itself, and typically moves a centre by 0.1 eV, or by 0.3 for an early metal's d and 0.7 for a metal's p."}, "notes": ["Our DFT code projects the states on free atoms' orbitals, made orthogonal by Löwdin's method, and our own script averages over energy, so counts and shares are approximate.", "A shell's centre is the mean energy of the middle 80% of its filled states, over all its element's atoms, and its marks are the means around their 10% and 90% points. Its count includes its share of the bonds, so a formally empty shell has one too.", "Energies are from the Fermi level, and states are counted down to −12 eV, or −17 for U 6d and P 3p. A shell may have gaps between its marks, so its centre is a mean and needn't be a level. Weight in a distant band can pull a mark far out, and the centre too.", "In reality the 5f states of U are much changed by spin–orbit coupling and by correlation, which are left out, so their figures are only a rough guide.", "Densities of states are of both spins, and are converged to about 5%, except beside narrow peaks and in dips. Those at the Fermi level are averaged over about 0.1 eV, so beside a steep edge they take in its tail.", "The rest of the states lies in shells that aren't named, such as most elements' outer s, or in no orbital, as between the atoms. Most metals' empty p shells aren't projected on, so their neighbours' counts and shares take in part of that weight.", "The d shell of U is wide enough to take in part of the neighbours' states, so its weight in the filled states and at the Fermi level can be too high.", "The remaining notes are on the crystal's structure and ground state.", "A partly filled 5f shell has several states in r²SCAN, and a calculation can end in one that is up to 0.1 eV per atom above the lowest, with another gap and another ranking of the magnetic orders. In our tests, r²SCAN's volumes for metals with moments on uranium ran from 4% too small to 7% too large.", "DFT can miss strong correlation in the 5f bands of uranium, so the real states at the Fermi level may be quite different.", "r²SCAN can give a metal moments that are too large, or that the real one lacks, and can choose the wrong order."], "caution": "The crystal's structure or ground state is in some doubt; see the notes after the results.", "structure": {"cell": {"a": 12.371, "b": 3.764, "c": 8.223, "beta": 122.8}, "sites": [["U", "2a", 0, 0, 0], ["U", "4i", 0.3813, 0, 0.2868], ["Ni", "4i", 0.3148, 0, 0.6239], ["P", "4i", 0.0937, 0, 0.3971], ["P", "4i", 0.3139, 0, 0.8971]], "relaxed_in": "r²SCAN", "starting_structure": "a calculated one from the Alexandria database"}, "values": {"filled_shells": {"U 6d": {"electrons_per_atom": 2.7, "centre_eV": null, "lower_mark_eV": null, "upper_mark_eV": -0.7}, "U 5f": {"electrons_per_atom": 3.0, "centre_eV": -0.71, "lower_mark_eV": -2.7, "upper_mark_eV": -0.2}, "Ni 3d": {"electrons_per_atom": 8.8, "centre_eV": -2.18, "lower_mark_eV": -4.1, "upper_mark_eV": -0.7}, "P 3p": {"electrons_per_atom": 3.5, "centre_eV": -3.51, "lower_mark_eV": -5.4, "upper_mark_eV": -1.1}}, "states_at_the_fermi_level_per_eV_per_atom": 0.73, "mean_states_per_eV_per_atom_in_ranges_from_the_fermi_level": {"−1.5 to 0 eV": 1.26, "−0.3 to 0 eV": 1.19, "0 to 0.3 eV": 0.62, "0 to 1.5 eV": 1.19}, "shares_at_the_fermi_level_percent": {"U 5f": 54, "Ni 3d": 20, "P 3p": 11, "U 6d": 11, "the rest": 3}, "states_at_the_fermi_level_per_eV_per_atom_of_its_element": {"U 6d": 0.25, "U 5f": 1.2, "Ni 3d": 0.65, "P 3p": 0.19}}, "ground_state": {"method": "r²SCAN", "program": "our DFT code", "energy_above_hull_meV_per_atom": 86, "magnetic_order": "ferromagnetic", "kind_of_order_is_decided_in_this_method": false}, "notes_on_the_results": {"notes": ["Part of U 6d lies far down, among the s bands, which pull its lower mark down to −10.1 eV, and can pull its centre too, which comes out at −3.62 eV, so neither is given as a value.", "Within 1.5 eV of the Fermi level the density of states, per eV and atom and averaged over about 0.1 eV, is highest (2.46) at +1.35 eV. Within 1.5 eV of the Fermi level it is lowest (0.45) at +0.45 eV.", "The remaining notes are on the crystal's structure and ground state.", "The ground state's moments on uranium are the spins alone, without the orbital moments that spin–orbit coupling brings. The real moments on uranium, and their order, may be quite different, and in many such metals they vanish.", "The magnetic order is undecided, since the lowest states are too close to rank with confidence."]}, "run_times": {"this_property": ["Our DFT code, r²SCAN single point with density of states (9 atoms, 10×10×10 k-mesh, 19×19×19 k-mesh for the density of states, spin-polarised): 8.0 min on 16 vCPUs (Intel Xeon)."]}}